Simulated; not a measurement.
{"formula": "VOCl", "space_group": "Pmmn", "property": "relaxed structure and formation energy", "method": {"name": "r²SCAN+U+rVV10 (U = 1 eV on V)", "program": "dft", "known_error": "On oxides and halides with a U in our tests, it missed measured formation enthalpies by 0.03 eV per atom and volumes by 2% on average. Its competing phases and elements may have used any of our builds. Put on one zero, their energies agreed within 0.13 meV per atom in nine of ten, but about one magnetic run in fifty ended in another state."}, "notes": ["The hull is built from a list of measured and predicted phases of these elements, in the same method. Most of those were relaxed by a learned potential and then loosely by DFT, which in a few left the potential's cell as it was.", "The energies of the metals with a U, and of O₂, F₂ and Cl₂, each have a shift that is fitted to measured formation enthalpies.", "The formation energy is relative to V's fitted energy, O₂'s fitted energy and Cl₂'s fitted energy.", "Our list of phases has no other structure of this formula, so none was compared.", "Its gap is called direct or indirect in the zone of the magnetic cell, which is twice as large as the crystal's primitive cell and folds its bands.", "In our tests on oxides, the gap in r²SCAN with a U missed measured ones by 0.5 eV on average, and was about as often too wide as too narrow.", "r²SCAN+U+rVV10 can choose the wrong magnetic order, or give one to a crystal that really has none."], "caution": "Some of these results are doubtful; see the notes after them.", "values": {"formation_energy_eV_per_atom": -2.098, "energy_above_hull_meV_per_atom": 0, "band_gap_eV": 1.56, "gap_is_direct": false, "least_direct_gap_eV": 1.62, "density_g_per_cm3": 3.46, "volume_Å3_per_atom": 16.39, "magnetic_order": "antiferromagnetic", "kind_of_order_is_decided_in_this_method": true, "net_moment_μB_per_formula_unit": 0.0, "dimensions_of_bonding": 2, "is_polar": false, "nearest_neighbours_Å": {"V–O": 1.96, "V–Cl": 2.37}, "neighbours": {"V": "4 O (2 at 1.96 and 2 at 2.09 Å) and 2 Cl at 2.37 Å [VO₄Cl₂ octahedron, angles 80 to 104°]", "O": "4 V (2 at 1.96 and 2 at 2.09 Å)", "Cl": "2 V at 2.37 Å (88° apart)"}, "shortest_distances_of_other_pairs_Å": {"V–V": 3.11}, "lowest_mixture_of_other_formulas": [{"formula": "V3O5", "space_group": "P-1", "share_of_atoms": 0.533, "formation_energy_eV_per_atom": -2.525, "structure_is_from": "the Materials Project"}, {"formula": "VCl3", "space_group": "P-1", "share_of_atoms": 0.267, "formation_energy_eV_per_atom": -1.498, "structure_is_from": "the Materials Project"}, {"formula": "VCl2", "space_group": "P-3m1", "share_of_atoms": 0.2, "formation_energy_eV_per_atom": -1.623, "structure_is_from": "the Materials Project"}], "energy_above_that_mixture_meV_per_atom": -27}, "measured": ["Measured at an unlisted temperature: a = 3.300 Å, b = 3.780 Å and c = 7.910 Å (Haase and Brauer, Acta Crystallographica B 31, 2521, 1975; COD 2106692). The relaxed volume is 0.3% smaller. In the measured cell, the relaxed fractional coordinates put every atom within 0.03 Å of its measured place.", "The measured optical gap is about 2.1 eV, at an unstated temperature, by optical absorption, on thin flakes, taken here to be of the form with space group Pmmn (Duan et al., Light: Science & Applications, 2026).", "The measured magnetic order is antiferromagnetic, doubling all three axes, at 2 K, by neutron diffraction, on a powder (Komarek et al., arXiv:0902.0544, 2009).", "The measured ordered moment of its V atoms is about 1.3 μB, at 2 K, by neutron diffraction, on a powder (Komarek et al., arXiv:0902.0544, 2009).", "The measured Néel temperature is about 79 K, by magnetic susceptibility and specific heat, on a single crystal (Glawion et al., arXiv:0909.2029, 2009).", "A real order can be non-collinear, or repeat over a longer distance than any of the few arrangements that are calculated.", "An ordered moment that is measured by neutrons includes the orbital part, and in an antiferromagnet is lowered by zero-point fluctuations of the spins, while a calculated one is the spin within a sphere.", "Measured: band gap 2.0 eV.", "Measured: band gap 2.0 eV (bulk).", "Measured: band gap 2.0 eV (orthorhombic layered oxyhalide (FeOCl type), optical absorption).", "Measured: density 3.45 g/cm³ (X-ray density).", "Measured: density 3340 kg/m³ (298 K).", "Measured: density 3.44 g/cm³ (FeOCl type, 298 K, pycnometer).", "Measured: formation enthalpy -138.4 kcal/mol (298 K).", "Measured: formation enthalpy -607 kJ/mol (298.15 K).", "Measured: formation enthalpy -138.4 kcal/mol, or -2.001 eV/atom (298 K).", "Measured: volume 16.44 Å³/atom (diffraction)."], "structure": {"origin_choice": 2, "cell": {"a": 3.31, "b": 3.753, "c": 7.917}, "sites": [["V", "2a", 0.25, 0.25, 0.1166], ["O", "2b", 0.25, 0.75, 0.0457], ["Cl", "2b", 0.25, 0.75, 0.6687]], "relaxed_in": "r²SCAN+U+rVV10 (U = 1 eV on V)", "before_relaxation": {"source": "a measured one from the Crystallography Open Database", "space_group": "Pmmn", "origin_choice": 2, "cell": {"a": 3.3, "b": 3.78, "c": 7.91}, "sites": [["V", "2a", 0.25, 0.25, 0.1148], ["O", "2b", 0.25, 0.75, 0.0458], ["Cl", "2b", 0.25, 0.75, 0.6721]]}}, "notes_on_the_results": {"notes": ["DFT reaches this structure both by itself and after a learned potential has taken the relaxation's first steps. No distortion of lower symmetry was looked for, except any that an order of spins or orbitals brings, so the crystal may be unstable against one.", "Through its 4 O and 2 Cl, V shares edges with 6 V, and corners with 2 V (V–O–V 147°).", "The strongest bonds, judged by their lengths, form layers, and the shortest contact between those is Cl–Cl at 3.66 Å.", "The relaxed crystal is itself among the listed phases, one from the Materials Project, and the Materials Project or the COD lists a sample in its space group.", "In its magnetic order, a distortion strains the crystal by up to 0.3%, which is averaged out in the structure that is given.", "Occupations of the d shells' natural orbitals, out of 1 for each spin, with U = 1 eV on V: V, majority 0.99 × 2, 0.25 × 2, 0.15 and minority 0.22, 0.21, 0.11, 0.08, 0.07.", "The electrons with a U may settle in several states, and this is the lowest that a search found in this cell."]}, "run_times": {"relaxation_and_ground_state": ["r²SCAN+U+rVV10 single point, 14 runs: from 5 s (6 atoms, 100 k-points, spin-polarised) to 31 s (6 atoms, 384 k-points, spin-polarised) on 4 vCPUs, summing to 2.8 min.", "r²SCAN+U+rVV10 single point, 3 runs (12 atoms, 96 k-points, spin-polarised, light settings): 5 to 6 s each on 16 vCPUs (AMD EPYC), summing to 17 s.", "r²SCAN+U+rVV10 search for the lowest filling of the orbitals, 3 runs (spin-polarised, light settings): from 14 s (12 atoms, 12 k-points) to 17 s (6 atoms, 30 k-points) on 4 vCPUs, summing to 47 s.", "r²SCAN+U+rVV10 relaxation, 2 runs (6 atoms, spin-polarised): 9 s (100 k-points, 5 steps) and 14 s (80 k-points, 9 steps) on 4 vCPUs (AMD EPYC).", "r²SCAN+U+rVV10 relaxation, 5 runs (spin-polarised): from 5 s (6 atoms, 384 k-points, 2 steps) to 18 s (12 atoms, 63 k-points, 7 steps) on 16 vCPUs, summing to 51 s.", "r²SCAN+U+rVV10 single point with band energies, 2 runs (12 atoms, 192 k-points, spin-polarised): 17 s (bands at 125 k-points) and 17 s (bands at 50 k-points) on 16 vCPUs.", "Together these used 43 vCPU-minutes."]}}